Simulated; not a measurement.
{"fragment": "Ni(EtCp)2", "formula": "NiC14H18", "abbreviations": {"EtCp": "ethylcyclopentadienyl, C7H9"}, "face": "NiSi₂(111)", "about": "Part of a network of reactions for the thermal atomic layer deposition of NiSi2 on itself. The slab was cut from the crystal at rev-vdW-DF2's lattice (a = 5.437 Å), and is 10.9 Å thick, with its lowest 50% of atoms held and Si outermost. In rev-vdW-DF2 it had the lowest surface energy of 18 endings of 9 low-index faces that aren't polar, each in its smallest cell, at chemical potentials midway between those of the film's equilibria with its two neighbouring solids. In rev-vdW-DF2's tests of this slab with Cl, CO and an adatom, a finer k-mesh than the energies' moved an energy of adsorption by up to 0.02 eV (2.5%), a wider cell (where the site was the same) by 0.009 eV (1.1%), and more held layers by 0.01 eV (1.2%), where the percentages are of those energies' mean size.", "method": "Plane-wave PAW DFT. rev-vdW-DF2 made the structures and vibrations, from starts that learned potentials proposed, and r²SCAN+rVV10, optB88-vdW and RPBE are single points on those structures. optB88-vdW is close kin to rev-vdW-DF2, so their agreement shows little, and RPBE has no dispersion, so it binds large fragments too weakly. A star marks what is adsorbed. Each fragment is alone in its cell on a clean face, where a film that grows is crowded and rough. Energies are electronic, with no zero-point energy unless they say so. The slab is Ni48Si96, with its lowest 72 atoms held, in a cell of 1.54 nm² by 30 Å, with a dipole correction. Its k-mesh is 2×2 shifted for structures and 2×2 shifted for energies, which are extrapolated from a Gaussian smearing of 0.2 eV. Each energy had a search for lower electronic states. rev-vdW-DF2's also tested for a magnet, and the other methods have spin only where it found one. Free molecules and solids were relaxed in rev-vdW-DF2 too, in cells and meshes of their own, and each method has one cutoff for them and the slab. Atoms count as bonded within 1.22 times the sum of their covalent radii plus 0.1 Å, and hollows of different stacking aren't told apart. Wavenumbers are with the slab held still, so by the reduced mass the stretch of a bond to one of its atoms is too low, by up to about half where that atom is much the lighter.", "search": "The learned potential PET-MAD relaxed 112 starts, which were made by bringing the free molecule down onto the face, so a form that lies behind a barrier isn't among them. It then tried 96 changes to the lowest. Another learned potential relaxed 144 more starts. DFT relaxed 4 of the proposed structures. Its metal stayed off the slab. ", "known_errors": ["Against 9 binding energies of H, O and small molecules on Ru, Rh and Ir, derived from measurements, the mean absolute error was 0.33 eV (29% of the mean size) in rev-vdW-DF2, 0.49 (43%) in r²SCAN+rVV10, 0.33 (29%) in optB88-vdW and 0.29 (25%) in RPBE. In rev-vdW-DF2, all of them were too strong. RPBE's error is mostly that of NH₃ and two alkanes, which it binds too weakly or not at all. In rev-vdW-DF2, 7 differences between them of over 0.2 eV (0.61 on average) were 25% off, and 100% had the right sign. So rev-vdW-DF2 missed our pass mark (0.2 eV and 25%, with differences under 50% off and 85% right in sign). Trends between faces are barely tested. No measured case had a halogen, a precursor or a large ligand, or was on Mo or a compound.", "In all 26 whole reactions that were checked against tabulated enthalpies (of metal halides, carbonyls and RuO₄), all four methods put the way from the gaseous precursor to the film too far uphill, by a mean 1.6 to 1.9 eV a molecule (47% to 57% of the mean size). Their spread doesn't show this error, and how it's shared among the steps is unknown.", "A random 75 early fragments were searched again, about three times as hard and from another seed. In rev-vdW-DF2 that found a state over 0.1 eV lower (3% of a mean formation energy) in 6 of them, by at most 0.8 eV. The larger ones among them had had about 50 to 65 starts on PET-MAD, where later ones have 112."], "adsorption_energy_eV": {"reaction": "Ni(EtCp)2(g) → Ni(EtCp)2*", "unpaired_electrons_in_the_gas": 2, "rev-vdW-DF2": -1.56, "r²SCAN+rVV10": -1.45, "optB88-vdW": -1.65, "RPBE": -0.11, "range": "1.54 eV, 129% of their mean size (0.20 eV without RPBE)", "signs": "agree"}, "formation_energy_eV": {"reaction": "Ni(solid) + 14 CH4(g) → Ni(EtCp)2* + 19 H2(g)", "rev-vdW-DF2": 13.56, "r²SCAN+rVV10": 15.17, "optB88-vdW": 13.41, "RPBE": 16.89, "range": "3.48 eV, 24% of their mean size (1.76 eV without RPBE)", "signs": "agree"}, "desorption": {"about": "Whole, by detailed balance with an ideal gas, assuming that every collision sticks with no barrier, on 15 sites a nm². It may react sooner. The adsorbate's atoms vibrate harmonically on a rigid slab, with imaginary modes and those under 50 cm⁻¹ raised to that, which understates the entropy of what is loosely bound.", "°C": [200, 300, 400], "rev-vdW-DF2_zero_point_change_on_adsorbing_eV": 0.05, "free_energy_of_adsorption_at_10_Pa_eV": {"rev-vdW-DF2": [0.06, 0.38, 0.71], "r²SCAN+rVV10": [0.16, 0.49, 0.81], "optB88-vdW": [-0.03, 0.29, 0.62]}, "log10_rate_constant_per_s": {"rev-vdW-DF2": [4.3, 7.1, 8.9], "r²SCAN+rVV10": [5.4, 8.0, 9.7], "optB88-vdW": [3.4, 6.2, 8.2], "range": [2.0, 1.8, 1.5]}, "unbound_at_this_structure_or_too_weakly_bound_for_a_rate_in": ["RPBE"]}, "in_rev-vdW-DF2": {"bonded": "C to 1 Si", "bonds_to_the_slab_Å": {"C30–Si(s)": [1.99]}, "own_bonds_Å": {"C2–C6": 1.53, "Ni1–C9": 2.11, "C6–C9": 1.5, "Ni1–C10": 2.14, "C9–C10": 1.45, "Ni1–C12": 2.16, "C10–C12": 1.42, "Ni1–C14": 2.09, "C12–C14": 1.43, "Ni1–C16": 2.09, "C9–C16": 1.43, "C14–C16": 1.43, "C18–C22": 1.53, "Ni1–C25": 2.03, "C22–C25": 1.5, "Ni1–C26": 2.03, "C25–C26": 1.45, "Ni1–C28": 2.12, "C26–C28": 1.41, "C28–C30": 1.49, "Ni1–C32": 2.11, "C25–C32": 1.42, "C30–C32": 1.5}, "bader_charge_e": -0.17, "bader_charges_e": {"Ni1": 0.62, "C2": 0.03, "C6": 0.07, "C9": -0.09, "C10": -0.11, "C12": -0.1, "C14": -0.11, "C16": -0.12, "C18": 0.03, "C22": 0.06, "C25": -0.07, "C26": -0.11, "C28": -0.1, "C30": -0.49, "C32": -0.12}, "work_function_eV": {"clean": 4.74, "with_it": 3.59}, "moment_of_the_cell_μB": 0.38, "largest_move_of_a_slab_atom_Å": 0.07, "wavenumbers_cm-1": "30 39 41 50 64 84 91 97 119 143 145 179 184 222 226 239 245 262 282 314 337 372 408 414 455 548 567 578 585 614 622 753 757 762 773 786 799 820 830 836 867 869 886 896 934 958 968 986 1013 1035 1035 1038 1042 1045 1056 1057 1062 1159 1184 1195 1216 1219 1241 1245 1293 1304 1331 1344 1353 1359 1366 1373 1396 1407 1420 1439 1443 1448 1452 1457 1461 2889 2904 2936 2944 2945 2948 2950 2996 3009 3016 3016 3094 3111 3127 3129 3134 3144 3154", "poses_and_their_eV_above_it_on_the_structures_mesh": [["C to 1 Si", 0.0], ["C to 1 Si", 0.06]], "structure_Å": "Ni1 0.00 0.00 4.38; C2 -3.81 -0.41 4.06; H3 -3.22 -0.45 3.13; H4 -4.80 0.01 3.81; H5 -3.97 -1.44 4.40; C6 -3.12 0.44 5.13; H7 -3.04 1.48 4.79; H8 -3.76 0.47 6.03; C9 -1.76 -0.05 5.54; C10 -0.77 0.75 6.23; H11 -0.88 1.80 6.49; C12 0.36 -0.06 6.51; H13 1.27 0.25 7.00; C14 0.09 -1.36 5.96; H15 0.77 -2.21 5.98; C16 -1.22 -1.36 5.40; H17 -1.71 -2.20 4.92; C18 -0.49 3.66 3.64; H19 -1.05 3.25 4.49; H20 -0.24 4.71 3.87; H21 -1.16 3.67 2.76; C22 0.77 2.85 3.36; H23 1.46 2.91 4.22; H24 1.32 3.30 2.51; C25 0.54 1.41 3.02; C26 1.53 0.37 3.10; H27 2.56 0.49 3.45; C28 0.93 -0.84 2.67; H29 1.43 -1.81 2.66; C30 -0.35 -0.55 1.97; H31 -1.14 -1.31 2.13; C32 -0.65 0.80 2.53; H33 -1.60 1.32 2.39; Si(s) -0.22 -0.55 -0.02"}, "run_times": ["a search for a fragment's poses with the learned potential PET-MAD (177 atoms): 1,806 s on 16 vCPUs (AMD EPYC).", "relaxations with a learned potential, and not DFT (177 atoms): 48 s on one shared H100.", "rev-vdW-DF2 relaxation of a slab, 5 runs (144 to 177 atoms): 56 to 1,993 s each on 16 vCPUs (AMD EPYC, Intel Xeon).", "rev-vdW-DF2 single point on a slab, with a search for lower electronic states, 3 runs (144 to 177 atoms): 43 to 574 s each on 16 vCPUs (AMD EPYC).", "r²SCAN+rVV10 single point on a slab, with a search for lower electronic states, 2 runs (144 to 177 atoms): 229 to 1,292 s each on 16 vCPUs (AMD EPYC, Intel Xeon).", "optB88-vdW single point on a slab, with a search for lower electronic states, 2 runs (144 to 177 atoms): 49 to 2,180 s each on 16 vCPUs (AMD EPYC, Intel Xeon).", "RPBE single point on a slab, with a search for lower electronic states, 2 runs (144 to 177 atoms): 35 to 968 s each on 16 vCPUs (AMD EPYC, Intel Xeon).", "rev-vdW-DF2 force constants of an adsorbate by finite differences in the DFT code, 6 runs (177 atoms): 2,252 to 7,571 s each on 16 vCPUs (AMD EPYC, Intel Xeon)."]}